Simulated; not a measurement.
{"formula": "Li2MgGeBr6", "space_group": "R3", "property": "Bader charges", "method": {"name": "r²SCAN+rVV10, with Bader's analysis of the density", "program": "our DFT code", "known_error": "In our tests on over 100 crystals, our DFT code's and VASP's mean charges of an element differed by 0.01 e in the median, and by about 0.3 e at most, in perchlorates, where our DFT code's match a calculation with all the electrons."}, "notes": ["A Bader charge is not an oxidation state: in a salt it's usually smaller, and in an alloy it also counts how the atoms share the space.", "Our own script averages the atoms' charges, and gives any maximum of the density on a bond between two like atoms of a non-metal or metalloid to those atoms.", "The remaining notes are on the crystal's structure and ground state.", "The gap of a halide in r²SCAN+rVV10 is typically 25 to 35% too narrow, by our tests."], "structure": {"cell": {"a": 6.769, "c": 18.726}, "sites": [["Li", "3a", 0, 0, 0], ["Li", "3a", 0, 0, 0.4948], ["Mg", "3a", 0, 0, 0.6852], ["Ge", "3a", 0, 0, 0.1874], ["Br", "9b", 0.0107, 0.6941, 0.5938], ["Br", "9b", 0.009, 0.3405, 0.7569]], "relaxed_in": "r²SCAN+rVV10", "starting_structure": "a calculated one from the Alexandria database"}, "values": {"mean_charges_e": {"Li": 0.91, "Mg": 1.71, "Ge": 1.03, "Br": -0.76}, "mean_basin_volumes_Å3": {"Li": 3.9, "Mg": 6.0, "Ge": 17.6, "Br": 36.0}}, "ground_state": {"method": "r²SCAN+rVV10", "program": "our DFT code", "energy_above_hull_meV_per_atom": 37, "magnetic_order": "none"}, "run_times": {"this_property": ["Our DFT code, r²SCAN+rVV10 single point with Bader charges (10 atoms, 196 k-points): 37 s on 4 vCPUs (Intel Xeon)."]}}